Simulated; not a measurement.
{"formula": "NaCeBrCl4", "space_group": "C2/m", "property": "spin–orbit splittings at the band edges", "method": {"name": "r²SCAN with spin–orbit coupling", "program": "dft", "known_error": "In our tests on 11 semiconductors with no atom heavier than tellurium, r²SCAN's split-off energies were typically 5% under the measured ones (in Carrier and Wei, arXiv:cond-mat/0403409), while its gaps are usually too narrow, and its spin splittings have had only one test against measurement (Sakano et al., arXiv:1205.3005)."}, "notes": ["The bands, and so the gap, were made self-consistent with spin–orbit coupling, with no atom moved.", "The crystal has an inversion, which with time reversal keeps every level twofold, so no band's spins are split.", "Coordinates of k are in the reciprocal axes of the conventional cell.", "The remaining notes are on the crystal's structure and ground state.", "The gap of a halide in r²SCAN+rVV10 is typically 25 to 35% too narrow, by our tests."], "caution": "The crystal's structure or ground state is in some doubt; see the notes after the results.", "values": {"r²SCAN_gap_without_the_coupling_eV": 1.48, "r²SCAN_gap_with_the_coupling_eV": 1.38, "valence_top_at": "zone-boundary point k = (0, 0, 0.5)", "conduction_bottom_at": "Γ", "valence_spin_splitting_meV": 0, "valence_spin_splitting_coefficient_α_eV_Å": 0, "conduction_spin_splitting_meV": 0, "conduction_spin_splitting_coefficient_α_eV_Å": 0}, "structure": {"cell": {"a": 12.148, "b": 8.646, "c": 8.724, "beta": 104.53}, "sites": [["Na", "4i", 0.1181, 0, 0.3781], ["Ce", "4i", 0.3396, 0, 0.8126], ["Br", "4i", 0.4184, 0, 0.1515], ["Cl", "4i", 0.1152, 0, 0.7012], ["Cl", "4i", 0.3461, 0, 0.5199], ["Cl", "8j", 0.1531, 0.2038, 0.1565]], "relaxed_in": "r²SCAN+rVV10", "starting_structure": "a calculated one from the Alexandria database"}, "ground_state": {"method": "r²SCAN+rVV10", "program": "dft", "energy_above_hull_meV_per_atom": 102, "magnetic_order": "none"}, "notes_on_the_results": {"notes": ["Without the coupling, neither edge is a threefold level that lies clear of the other bands, so no split-off energy is given.", "The remaining notes are on the crystal's structure and ground state.", "The crystal's relaxation moved far from the starting structure."]}, "run_times": {"this_property": ["r²SCAN single point, 2 runs (14 atoms): 25 s (24 k-points) and 25 s (84 k-points) on 4 vCPUs (Intel Xeon).", "r²SCAN single point with band energies (14 atoms, 24 k-points, bands at 62 k-points): 7 s on 16 vCPUs (AMD EPYC).", "r²SCAN single point with band energies (14 atoms, 24 k-points, bands at 21 k-points): 19 s on 4 vCPUs (Intel Xeon).", "r²SCAN+SOC single point with band energies (14 atoms, 24 k-points, with a search for the band edges over many further k-points): 21 s on 16 vCPUs (Intel Xeon).", "Together these used 12 vCPU-minutes."]}}